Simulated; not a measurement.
{"formula": "ScAg", "space_group": "Pm-3m", "property": "surface energy and work function", "of": {"face": "(1 1 1)", "termination": "half a plane of Ag, with Sc at 0.99 Å beneath it as cut"}, "method": {"name": "r²SCAN on a slab", "program": "dft", "known_error": "In our r²SCAN tests, work functions were 0.2 eV too low on average and up to 0.7 (37 faces of 16 crystals), and five elements' mean surface energies within 21% of measurement; compounds' are untested."}, "notes": ["The surface stress is rough: in our test on one face of a metal, it went from 0.8 to 1.9 N/m with the mesh and the thickness.", "The cut leaves half of one plane on each side, and a face that ends in a whole plane can have very different values.", "The cut breaks 29.7 Sc–Ag (2.96 Å), 14.8 Ag–Ag (3.42 Å) and 14.8 Sc–Sc (3.42 Å) bonds per nm², for the two new faces together.", "The slab is bare and stoichiometric. A learned potential (PET-OMat) chose its cut and starting positions, from which r²SCAN relaxed it. A reconstruction may have been missed, and no other thickness was tried."], "structure": {"cell": {"a": 3.415}, "sites": [["Sc", "1a", 0, 0, 0], ["Ag", "1b", 0.5, 0.5, 0.5]], "relaxed_in": "r²SCAN", "starting_structure": "a measured one from the Crystallography Open Database", "slab": {"atoms": 32, "thickness_A": 15.8, "surface_cell": {"a": 4.83, "b": 8.37, "gamma": 90.0}}}, "values": {"surface_energy_J_per_m2": 1.35, "work_function_eV": 3.21, "tensile_surface_stress_averaged_over_directions_N_per_m": 1.3, "outer_atoms_move_out_from_slab_middle_A": {"Ag": -0.36}}, "ground_state": {"method": "r²SCAN", "program": "dft", "energy_above_hull_meV_per_atom": 0, "magnetic_order": "none"}, "notes_on_the_results": {"notes": ["Another cut of this face gives 1.37 J/m², as the mean of its two sides."]}, "run_times": {"this_property": ["The learned potential PET-OMat, first guess at the structure, which DFT may not use (2 atoms): 11 s on 4 vCPUs (AMD EPYC).", "The learned potential PET-OMat, screening and relaxations of candidate slabs, 3 runs (at most 112 atoms): from 21 s (1 face) to 45 s (7 faces) on 16 vCPUs (Intel Xeon), summing to 87 s.", "r²SCAN relaxation in a fixed cell, 4 runs (cell with vacuum, 4 steps): from 10 s (12 atoms, 88 k-points) to 29 s (32 atoms, 40 k-points) on 16 vCPUs, summing to 70 s.", "r²SCAN single point, 7 runs: from 9 s (2 atoms, 4,864 k-points) to 2.0 min (32 atoms, 84 k-points, cell with vacuum) on 4 vCPUs, summing to 4.6 min.", "r²SCAN single point (16 atoms, 144 k-points, cell with vacuum): 19 s on 16 vCPUs (AMD EPYC).", "Together these used 66 vCPU-minutes.", "These runs were for 4 cuts of its faces together."]}}